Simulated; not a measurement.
{"formula": "Ti2Fe4Ga3", "space_group": "P-3m1", "property": "altermagnetism and spin splitting", "method": {"name": "r²SCAN", "program": "dft", "known_error": "Its classing of a given order agreed with a second analysis for all 137 antiferromagnets in our tests, so it is as sure as the calculated order and structure."}, "notes": ["The remaining notes are on the crystal's structure and ground state.", "r²SCAN puts the magnetic metals Cr, Fe and Co too low in energy beside many of their compounds, so one that has been made can seem unstable, most of all where that element is among its competing phases.", "r²SCAN can give a metal moments that are too large, or that the real one lacks, and can choose the wrong order."], "caution": "The crystal's structure or ground state is in some doubt; see the notes after the results.", "values": {"is_altermagnet": false, "largest_spin_moment_within_a_sphere_μB": 2.09}, "structure": {"cell": {"a": 4.205, "c": 7.709}, "sites": [["Ti", "2d", "1/3", "2/3", 0.2142], ["Fe", "2c", 0, 0, 0.3443], ["Fe", "2d", "1/3", "2/3", 0.8969], ["Ga", "1a", 0, 0, 0], ["Ga", "2d", "1/3", "2/3", 0.5787]], "relaxed_in": "r²SCAN", "starting_structure": "a calculated one from the Alexandria database"}, "ground_state": {"method": "r²SCAN", "program": "dft", "energy_above_hull_meV_per_atom": 101, "magnetic_order": "antiferromagnetic"}, "notes_on_the_results": {"notes": ["In the calculated order, spins are parallel out to 2.40 Å, and opposed in 1/3 of the Fe2–Fe2 pairs at 2.90 Å and in 1/3 of the Fe1–Fe2 pairs at 3.06 Å. An element's sites are numbered as they come in the structure. The real crystal's pattern can be another.", "It isn't an altermagnet, since a translation takes one spin's atoms to the other's, which makes the two spins' bands the same at every k-point. None of the orders that were searched is one.", "The remaining notes are on the crystal's structure and ground state.", "In its magnetic order, a distortion strains the crystal by up to 0.8% and shifts atoms by up to 0.08 Å, which is averaged out in the structure that is given."]}}